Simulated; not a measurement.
{"formula": "La3Rh4In2", "space_group": "C2/m", "property": "relaxed structure and formation energy", "method": {"name": "r²SCAN", "program": "dft", "known_error": "On alloys and other crystals with few anions or none in our tests, it missed measured formation enthalpies by 0.05 eV per atom and volumes by 1.5% on average. Its competing phases and elements may have used any of our builds. Put on one zero, their energies agreed within 0.13 meV per atom in nine of ten, but about one magnetic run in fifty ended in another state."}, "notes": ["A learned potential took the relaxation's first steps, and DFT finished it. No distortion of lower symmetry was looked for, except any that an order of spins or orbitals brings, so the crystal may be unstable against one.", "The hull is built from a list of measured and predicted phases of these elements, in the same method. Most of those were relaxed by a learned potential and then loosely by DFT, which in a few left the potential's cell as it was.", "In our tests the cohesive energies of 22 transition metals missed by 0.4 eV per atom on average, and a compound carries its elements' errors in proportion.", "The states at the Fermi level are averaged over about 0.1 eV.", "A label such as La1 counts that element's sites, in the structure's order.", "The formation energy is relative to double hcp La, fcc Rh and tetragonal In.", "Our list of phases has no other structure of this formula, so none was compared."], "caution": "Some of these results are doubtful; see the notes after them.", "values": {"formation_energy_eV_per_atom": -0.732, "energy_above_hull_meV_per_atom": 61, "cohesive_energy_eV_per_atom": 4.99, "band_gap_eV": 0.0, "states_at_fermi_level_per_eV_per_atom": 0.6, "unenhanced_sommerfeld_coefficient_mJ_per_K2_per_mol_of_atoms": 1.41, "density_g_per_cm3": 8.58, "volume_Å3_per_atom": 22.75, "magnetic_order": "none", "dimensions_of_bonding": 3, "is_polar": false, "nearest_neighbours_Å": {"Rh–In": 2.69, "La–Rh": 2.8}, "neighbours": {"La1": "8 Rh (2 at 3.09, 4 at 3.24 and 2 at 3.47 Å) and 6 In (4 at 3.56 and 2 at 3.69 Å)", "La2": "6 Rh at 2.80 to 3.19 Å, 4 In (1 at 3.36, 2 at 3.44 and 1 at 3.54 Å) and 3 La (1 at 3.48 and 2 at 3.87 Å)", "Rh1": "2 In at 2.76 Å, 2 Rh at 2.81 and 3.04 Å and 6 La at 2.95 to 3.47 Å", "Rh2": "3 In (2 at 2.69 and 1 at 2.71 Å), 4 La (1 at 2.80, 1 at 3.09 and 2 at 3.24 Å) and 3 Rh (2 at 2.89 and 1 at 3.04 Å)", "In": "5 Rh (2 at 2.69, 1 at 2.71 and 2 at 2.76 Å) and 7 La at 3.36 to 3.69 Å [distorted icosahedron]"}, "lowest_mixture_of_other_formulas": [{"formula": "LaRhIn", "space_group": "Pnma", "share_of_atoms": 0.667, "formation_energy_eV_per_atom": -0.824, "structure_is_by_analogy": true}, {"formula": "LaRh2", "space_group": "Fd-3m", "share_of_atoms": 0.333, "formation_energy_eV_per_atom": -0.731, "structure_is_from": "the Materials Project"}], "energy_above_that_mixture_meV_per_atom": 61}, "structure": {"cell": {"a": 10.322, "b": 4.512, "c": 8.826, "beta": 94.78}, "sites": [["La", "2a", 0, 0, 0], ["La", "4i", 0.3731, 0, 0.6178], ["Rh", "4i", 0.0884, 0, 0.6297], ["Rh", "4i", 0.2824, 0, 0.9082], ["In", "4i", 0.3222, 0, 0.2158]], "relaxed_in": "r²SCAN", "before_relaxation": {"source": "a calculated one from the Open Quantum Materials Database", "space_group": "C2/m", "cell": {"a": 10.318, "b": 4.525, "c": 8.893, "beta": 94.7}, "sites": [["La", "2a", 0, 0, 0], ["La", "4i", 0.3726, 0, 0.6175], ["Rh", "4i", 0.0875, 0, 0.6289], ["Rh", "4i", 0.2854, 0, 0.9087], ["In", "4i", 0.3223, 0, 0.2165]]}}, "notes_on_the_results": {"notes": ["In a separate calculation of its elastic constants at 0 K, a strain lowered the structure's energy, so it came out mechanically unstable. These values are for it undistorted.", "No lower state came from starting with parallel or opposed spins."]}, "run_times": {"relaxation_and_ground_state": ["The learned potential PET-MAD, first guess at the structure, which DFT may not use (9 atoms): 11 s on 4 vCPUs (AMD EPYC).", "r²SCAN single point, 2 runs (9 atoms): 19 s (160 k-points, light settings) and 20 s (48 k-points, spin-polarised) on 4 vCPUs (Intel Xeon).", "r²SCAN single point, 9 runs: from 7 s to 16 s (both of those: 9 atoms, 160 k-points, spin-polarised, light settings) on 16 vCPUs, summing to 1.7 min.", "r²SCAN relaxation (9 atoms, 200 k-points, 7 steps): 13 s on 16 vCPUs (AMD EPYC).", "r²SCAN single point with band energies (9 atoms, 240 k-points, bands at 324 k-points): 47 s on 16 vCPUs (Intel Xeon).", "Together these used 47 vCPU-minutes."]}}